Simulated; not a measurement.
{"formula": "YScAg2", "space_group": "P4/mmm", "property": "plasma frequency and Fermi velocity", "method": {"name": "r²SCAN", "program": "The DFT code and BoltzTraP2 26.3.1", "known_error": "In our tests on 28 metals, its plasma frequencies missed the measured ones by 13% in the median and were mostly too high, most of all in the magnets Fe and FeSn, at 1.7 and 2.6 times the measured."}, "notes": ["BoltzTraP2 interpolated the bands from 224 irreducible k-points. The sums over the Fermi surface are at 300 K, without spin–orbit coupling. The plasma frequency is Drude's, unscreened. All electrons are taken to have one mean free path λ, which isn't calculated. Correlations that make electrons heavier are left out."], "structure": {"cell": {"a": 3.509, "c": 7.088}, "sites": [["Y", "1a", 0, 0, 0], ["Sc", "1b", 0, 0, 0.5], ["Ag", "2h", 0.5, 0.5, 0.2763]], "relaxed_in": "r²SCAN", "starting_structure": "a calculated one from the Alexandria database"}, "values": {"plasma_frequency_eV": 4.59, "rms_fermi_velocity_1e5_m_per_s": 5.2, "resistivity_times_mean_free_path_1e-16_ohm_m2": 12.7, "lowest_plasma_frequency_eV": 3.89, "highest_plasma_frequency_eV": 4.9, "resistivity_times_mean_free_path_along_best_axis_1e-16_ohm_m2": 11.5, "resistivity_times_mean_free_path_along_worst_axis_1e-16_ohm_m2": 15.7}, "ground_state": {"method": "r²SCAN", "program": "dft", "energy_above_hull_meV_per_atom": 8, "magnetic_order": "none"}, "notes_on_the_results": {"notes": ["The plasma frequency is 4.90 eV in the ab plane and 3.89 along c, with a root mean square of 4.59. On their own k-mesh, these sums have 0.65 states per eV and atom at the Fermi level.", "The resistivity times λ is 11.5 × 10⁻¹⁶ Ω m² in the ab plane and 15.7 along c, with a harmonic mean of 12.7."]}, "run_times": {"this_property": ["r²SCAN single point with band energies, 3 runs (4 atoms, 486 k-points): from 8 s (bands at 93 k-points) to 19 s (bands at 320 k-points) on 4 vCPUs (AMD EPYC), summing to 41 s.", "BoltzTraP2, band interpolation and Boltzmann transport, 2 runs (4 atoms, 4 bands): 8 s (93 irreducible k-points) and 9 s (224 irreducible k-points) on 4 vCPUs (Intel Xeon).", "Together these used 3.9 vCPU-minutes."]}}